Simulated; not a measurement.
{"formula": "SrBi2ZrO6", "space_group": "R3", "property": "Bader charges", "method": {"name": "r²SCAN, with Bader's analysis of the density", "program": "our DFT code", "known_error": "In our tests on over 100 crystals, our DFT code's and VASP's mean charges of an element differed by 0.01 e in the median, and by about 0.3 e at most, in perchlorates, where our DFT code's match a calculation with all the electrons."}, "notes": ["Sites are numbered by element in the order of the structure's list, and are given only where an element's atoms differ by 0.05 e or more.", "A Bader charge is not an oxidation state: in a salt it's usually smaller, and in an alloy it also counts how the atoms share the space.", "Our own script averages the atoms' charges, and gives any maximum of the density on a bond between two like atoms of a non-metal or metalloid to those atoms.", "The values leave out spin–orbit coupling.", "The remaining notes are on the crystal's structure and ground state.", "With spin–orbit coupling a gap in r²SCAN is usually too narrow, so it needn't be nearer the real one than the gap without."], "structure": {"cell": {"a": 6.033, "c": 15.099}, "sites": [["Sr", "3a", 0, 0, 0], ["Bi", "3a", 0, 0, 0.2217], ["Bi", "3a", 0, 0, 0.7203], ["Zr", "3a", 0, 0, 0.5118], ["O", "9b", 0.0079, 0.4079, 0.7895], ["O", "9b", 0.078, 0.6717, 0.2832]], "relaxed_in": "r²SCAN", "starting_structure": "a calculated one from the Alexandria database"}, "values": {"mean_charges_e": {"Sr": 1.61, "Bi": 1.89, "Zr": 2.61, "O": -1.33}, "charges_of_unlike_sites_e": {"Bi1": 1.92, "Bi2": 1.86}, "mean_basin_volumes_Å3": {"Sr": 16.8, "Bi": 19.9, "Zr": 10.8, "O": 15.2}}, "ground_state": {"method": "r²SCAN", "program": "our DFT code", "energy_above_hull_meV_per_atom": 92, "magnetic_order": "none"}, "notes_on_the_results": {"notes": ["The remaining notes are on the crystal's structure and ground state.", "Without spin–orbit coupling, a wide gap in r²SCAN of an oxide of Bi is typically within about 10% of the measured edge of absorption."]}, "run_times": {"this_property": ["Our DFT code, r²SCAN single point with Bader charges (10 atoms, 6×6×6 k-mesh): 15 s on 4 vCPUs (AMD EPYC)."]}}